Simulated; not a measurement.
{"formula": "DyMoO4F", "space_group": "P2_1/c", "property": "refractive index and optical absorption", "method": {"name": "r²SCAN by independent particles, moved to HSE06's gap, without excitons, local fields, phonons or spin–orbit coupling", "program": "our DFT code"}, "notes": ["The 4f electrons of Dy are held in the core, so every transition from or to them is missing, and the real crystal can absorb light below these onsets.", "The onsets share the error of HSE06's gap. In our tests on 35 oxides of early transition metals to which it gave over 4 eV, HSE06's gap was always wider than the measured one, mostly an edge of absorption, by 1.0 eV on average.", "Coordinates of k are in the reciprocal axes of the conventional cell.", "The remaining notes are on the crystal's structure and ground state.", "Dy is calculated as trivalent, with its 4f electrons held in the core, so their moment and levels are left out. Its PAW file is pslibrary's, regenerated with an added f projector that was set by agreement with VASP.", "The gap in r²SCAN is usually too narrow, but the 4f levels that are left out, above all Pr's and Tb's, can really lie inside a wide gap, and make the real one narrower still."], "structure": {"cell": {"a": 5.197, "b": 12.27, "c": 6.642, "beta": 113.11}, "sites": [["Dy", "4e", 0.1386, 0.0513, 0.3003], ["Mo", "4e", 0.4221, 0.1434, 0.8707], ["O", "4e", 0.1922, 0.0655, 0.9618], ["O", "4e", 0.2627, 0.6535, 0.4064], ["O", "4e", 0.308, 0.2234, 0.2939], ["O", "4e", 0.4959, 0.0692, 0.6638], ["F", "4e", 0.0443, 0.5986, 0.9622]], "relaxed_in": "r²SCAN", "starting_structure": "a calculated one from the Materials Project"}, "values": {"refractive_index_at_long_wavelengths": 1.96, "electronic_permittivity": 3.82, "refractive_index_at_589_nm": 2.0, "refractive_index_at_589_nm_by_polarisation": {"at 27° from c": 1.96, "at 51° from a": 2.01, "along b": 2.03}, "birefringence_at_long_wavelengths": 0.066, "birefringence_at_589_nm": 0.073, "abbe_number": 32, "onset_of_direct_absorption_at_1_per_μm_eV": 5.39, "onset_above_band_gap_eV": 0.12, "onset_of_direct_absorption_at_10_per_μm_eV": 5.45, "direct_absorption_at_589_nm_per_μm": 0, "efficiency_of_an_ideal_solar_cell_0.5_μm_thick_by_direct_absorption_percent": 0.0}, "ground_state": {"method": "r²SCAN", "program": "our DFT code", "energy_above_hull_meV_per_atom": 0, "magnetic_order_without_4f_moments": "none"}, "notes_on_the_results": {"notes": ["Every transition is moved up by 1.10 eV, which makes the least direct gap 5.39 eV, as in HSE06. The band gap in HSE06 is 5.27 eV, and without phonons nothing is absorbed between the two.", "The transition across r²SCAN's least direct gap, at a point near k = (0.1, 0.1, −0.5), is weak: its Kane energy 2|p|²/m is 0.27 eV, as a mean over polarisations. That is summed over the 2 transitions within about 0.03 eV of the lowest. The first transition at that point whose mean Kane energy is 1 eV or more lies 0.45 eV higher. But absorption is strong just above that gap, so the transition across the least direct gap doesn't describe the edge.", "The polarisations' onsets lie close together: their spread, from where one reaches 1 per μm to where all do, is 0.01 eV.", "Up to 12 eV, the mean ε₂, smoothed, has peaks of 5.6 at 6.1 eV and 5.2 at 10.1 eV."], "on_the_method": {"known_error": "We have no test with 4f electrons held in the core, and in our tests on 54 other crystals with direct gaps over 1.2 eV, it missed the refractive index measured below the gap by 3% on average."}}, "run_times": {"this_property": ["Our DFT code, HSE06 single point with band energies (28 atoms, 12 k-points, bands at 7 k-points): 3.7 min on 16 vCPUs (AMD EPYC).", "Our DFT code, r²SCAN single point with independent-particle optics (28 atoms, 48 k-points, 124 empty bands): 16 min on 4 vCPUs (AMD EPYC).", "Our DFT code, r²SCAN single point with independent-particle optics (28 atoms, 48 k-points, 1 k-point for the optics, 89 empty bands): 19 s on 16 vCPUs (AMD EPYC).", "Together these used 2.1 vCPU-hours."]}}